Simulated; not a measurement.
{"formula": "CsPd(SO4)2", "space_group": "C2/m", "property": "band gap", "method": {"name": "HSE06, without phonons or spin–orbit coupling", "program": "dft", "known_error": "In our one test on a magnet of a 4d or 5d metal HSE06's gap was about 2 eV wider than the measured one, and in 44 magnetic insulators of 3d metals it missed by 0.7 eV on average."}, "notes": ["Whether the gap is direct is judged in the zone of the magnetic cell, which is twice as large as the crystal's primitive cell and folds its bands.", "The remaining notes are on the crystal's structure and ground state.", "r²SCAN can choose the wrong magnetic order, or give one to a crystal that really has none."], "structure": {"cell": {"a": 8.454, "b": 5.179, "c": 8.695, "beta": 94.32}, "sites": [["Cs", "2a", 0, 0, 0], ["Pd", "2c", 0, 0, 0.5], ["S", "4i", 0.3809, 0, 0.6776], ["O", "4i", 0.2646, 0, 0.5457], ["O", "4i", 0.32, 0, 0.8293], ["O", "8j", 0.0122, 0.2654, 0.3288]], "relaxed_in": "r²SCAN", "starting_structure": "a calculated one from the Alexandria database"}, "values": {"band_gap_eV": 2.16, "gap_type": "indirect", "least_direct_gap_eV": 2.22, "sizes_of_the_largest_moments_within_atomic_spheres_μB": {"Pd": 0.65}}, "ground_state": {"method": "r²SCAN", "program": "dft", "energy_above_hull_meV_per_atom": 0, "band_gap_eV": 0.83, "magnetic_order": "antiferromagnetic"}, "run_times": {"this_property": ["HSE06 single point with band energies (24 atoms, 30 k-points, bands at 5 k-points, spin-polarised): 63 s on 16 vCPUs (Intel Xeon)."]}}